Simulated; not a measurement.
{"formula": "Sc2Rh2Zn15", "space_group": "R-3m", "property": "optical response and colour of a metal", "method": {"name": "r²SCAN", "program": "dft", "known_error": "In our tests on 21 metals, its reflectance near 633 nm missed the measured one by 4 percentage points in the median, but by 19 to 28 in copper, TiN and AuAl₂, and in an earlier test by 38 in VN."}, "notes": ["The spectrum is that of independent particles, without local fields or spin–orbit coupling. The free electrons' damping isn't calculated, but taken as 0.1 eV. The transitions between bands are smeared by 0.1 eV, and their lifetimes, which would smooth peaks and dips, are left out.", "A reflectance is a flat surface's at normal incidence, and the colour is that of its mirror reflection in daylight. They and ε are means over polarisations. The film is free-standing and has that mean ε, and the sunlight is AM1.5G. The sphere is far smaller than the wavelength, and a value for a range is a mean over photon energy. The dip is the lowest clear local minimum from 390 to 750 nm, and its place is only rough.", "The lowest plasmon is taken as the first energy at which ε₁ rises through zero with an ε₂ under 2, or under 5 if that zero is sharp. The strongest peak of energy loss can lie far higher. Over 8 eV ε₁ often grazes zero, so the plasmon can be many eV wide, and another zero could have counted. Its energy hasn't been tested against measurement."], "structure": {"cell": {"a": 8.8, "c": 12.636}, "sites": [["Sc", "6c", 0, 0, 0.3227], ["Rh", "6c", 0, 0, 0.112], ["Zn", "9d", 0.5, 0, 0.5], ["Zn", "18f", 0.2871, 0, 0], ["Zn", "18h", 0.1632, 0.8368, 0.4811]], "relaxed_in": "r²SCAN", "starting_structure": "a calculated one from the Alexandria database"}, "values": {"unscreened_plasma_energy_of_free_electrons_eV": 3.43, "least_unscreened_plasma_energy_over_polarisations_eV": 3.13, "polarisation_of_plasmon_and_onset": "along c", "lowest_plasmon_eV": 13.31, "interband_onset_eV": null, "reflectance_percent": {"450 nm": 51, "550 nm": 58, "633 nm": 64, "650 nm": 65}, "permittivity_at_633_nm": {"ε1": -8.7, "ε2": 16}, "dip_in_reflectance": {"wavelength_nm": 480, "reflectance_percent": 50}, "interband_ε2": {"0.5 eV": 165, "0.75 eV": 91, "1 eV": 59, "1.25 eV": 36, "1.5 eV": 24, "2 eV": 16, "3 eV": 15, "5 eV": 8.3}, "plasmonic_quality_−ε1/ε2_at_633_nm": 0.55, "colour_CIELAB": {"L*": 81, "a*": 3, "b*": 6, "C*": 7}, "sunlight_absorbed_by_an_opaque_piece_percent": 32, "daylight_through_a_10_nm_film_percent": 28, "width_of_hyperbolic_range_eV": 0.0, "absorption_of_a_small_sphere_in_water_um2_per_um3": {"400 to 700 nm": 17, "700 to 1350 nm": 3.6}, "mean_interband_ε2_from_800_to_2500_nm": 67}, "ground_state": {"method": "r²SCAN", "program": "dft", "energy_above_hull_meV_per_atom": 74, "magnetic_order": "none"}, "notes_on_the_results": {"notes": ["The free electrons' plasma energy is 3.43 eV (3.1 across c and 4.0 along c). The plasmon is given for light polarised along c, where the crystal conducts best. With the transitions between bands, the lowest plasmon lies at 13.31 eV, where that polarisation's ε₁ rises through zero and ε₂, with the free electrons' part, is 0.85.", "For light polarised along c, the ε₂ of the transitions between bands is already over 1 at 0.3 eV, the lowest energy that is looked at, so no onset is given. A clear window, in which it stays under 1 just above the plasmon, is looked for only where the plasmon lies under 5 eV.", "At 633 nm, by axis, ε is −6.8 + 17i across c and −13 + 13i along c. Depending on the polarisation, it reflects 60% across c and 70% along c, a contrast of 10 points.", "The absorption of a small sphere of it in water has no strong, clear peak between 0.5 and 5 eV, but rises to 62 μm² per μm³ by 5 eV. The sphere's plasmon needs ε₁ near −3.5 and a small ε₂."]}, "run_times": {"this_property": ["r²SCAN single point with independent-particle optics (19 atoms, 200 k-points, 227 bands, k·p interpolation between the k-points): 6.4 min on 4 vCPUs (Intel Xeon)."]}}